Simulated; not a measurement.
{"formula": "RbIn2CrF6", "space_group": "Pnnm", "property": "Bader charges", "method": {"name": "r²SCAN+U (U = 1 eV on Cr), with Bader's analysis of the density", "program": "our DFT code", "known_error": "In our tests on over 100 crystals, our DFT code's and VASP's mean charges of an element differed by 0.01 e in the median, and by about 0.3 e at most, in perchlorates, where our DFT code's match a calculation with all the electrons."}, "notes": ["A Bader charge is not an oxidation state: in a salt it's usually smaller, and in an alloy it also counts how the atoms share the space.", "Our own script averages the atoms' charges, and gives any maximum of the density on a bond between two like atoms of a non-metal or metalloid to those atoms.", "The remaining notes are on the crystal's structure and ground state.", "In our tests on five chlorides and bromides, the gap in r²SCAN with a U was up to 1.5 eV too narrow. We have tested no fluoride, whose gap may be several eV too narrow.", "r²SCAN+U can choose the wrong magnetic order, or give one to a crystal that really has none."], "caution": "The crystal's structure or ground state is in some doubt; see the notes after the results.", "structure": {"cell": {"a": 7.163, "b": 9.013, "c": 5.808}, "sites": [["Rb", "2a", 0, 0, 0], ["In", "4g", 0.4308, 0.2366, 0], ["Cr", "2c", 0, 0.5, 0], ["F", "4g", 0.0997, 0.3017, 0], ["F", "8h", 0.1718, 0.5552, 0.2405]], "relaxed_in": "r²SCAN+U (U = 1 eV on Cr)", "starting_structure": "a calculated one from the Alexandria database"}, "values": {"mean_charges_e": {"Rb": 0.88, "In": 0.89, "Cr": 2.06, "F": -0.79}, "mean_basin_volumes_Å3": {"Rb": 26.1, "In": 31.4, "Cr": 7.6, "F": 15.1}}, "ground_state": {"method": "r²SCAN+U", "program": "our DFT code", "energy_above_hull_meV_per_atom": 44, "magnetic_order": "ferromagnetic", "kind_of_order_is_decided_in_this_method": false}, "notes_on_the_results": {"notes": ["The remaining notes are on the crystal's structure and ground state.", "The magnetic order is undecided, since the lowest states are too close to rank with confidence.", "The gap depends on the order: in r²SCAN+U and on the same k-points, another state, with opposed spins and no net moment, has a gap that is 0.22 eV wider."]}, "run_times": {"this_property": ["Our DFT code, r²SCAN+U single point with Bader charges (20 atoms, 96 k-points, spin-polarised): 18 s on 16 vCPUs (AMD EPYC)."]}}